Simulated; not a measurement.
{"formula": "SrCuAu4Zn2", "space_group": "R-3m", "property": "plasma frequency and Fermi velocity", "method": {"name": "r²SCAN", "program": "The DFT code and BoltzTraP2 26.3.1", "known_error": "In our tests on 28 metals, its plasma frequencies missed the measured ones by 13% in the median and were mostly too high, most of all in the magnets Fe and FeSn, at 1.7 and 2.6 times the measured."}, "notes": ["BoltzTraP2 interpolated the bands from 438 irreducible k-points. The sums over the Fermi surface are at 300 K, without spin–orbit coupling. The plasma frequency is Drude's, unscreened. All electrons are taken to have one mean free path λ, which isn't calculated. Correlations that make electrons heavier are left out."], "values": {"plasma_frequency_eV": 5.78, "rms_fermi_velocity_1e5_m_per_s": 9.34, "resistivity_times_mean_free_path_1e-16_ohm_m2": 14.3, "lowest_plasma_frequency_eV": 3.09, "highest_plasma_frequency_eV": 6.73, "resistivity_times_mean_free_path_along_best_axis_1e-16_ohm_m2": 10.7, "resistivity_times_mean_free_path_along_worst_axis_1e-16_ohm_m2": 46.6}, "structure": {"cell": {"a": 4.392, "c": 27.576}, "sites": [["Sr", "3a", 0, 0, 0], ["Cu", "3b", 0, 0, 0.5], ["Au", "6c", 0, 0, 0.1347], ["Au", "6c", 0, 0, 0.4061], ["Zn", "6c", 0, 0, 0.2355]], "relaxed_in": "r²SCAN", "starting_structure": "a calculated one from the Alexandria database"}, "ground_state": {"method": "r²SCAN", "program": "dft", "energy_above_hull_meV_per_atom": 95, "magnetic_order": "none"}, "notes_on_the_results": {"notes": ["The plasma frequency is 6.73 eV in the ab plane and 3.09 along c, with a root mean square of 5.78. On their own k-mesh, these sums have 0.28 states per eV and atom at the Fermi level.", "The resistivity times λ is 10.7 × 10⁻¹⁶ Ω m² in the ab plane and 46.6 along c, with a harmonic mean of 14.3."]}, "run_times": {"this_property": ["r²SCAN single point with band energies (8 atoms, 392 k-points, bands at 66 k-points): 15 s on 4 vCPUs (AMD EPYC).", "r²SCAN single point with band energies, 4 runs (8 atoms, 392 k-points): from 9 s (bands at 144 k-points) to 19 s (bands at 320 k-points) on 16 vCPUs, summing to 58 s.", "BoltzTraP2, band interpolation and Boltzmann transport, 3 runs (8 atoms, 5 bands): from 16 s (66 irreducible k-points) to 16 s (438 irreducible k-points) on 4 vCPUs (AMD EPYC), summing to 48 s.", "Together these used 20 vCPU-minutes."]}}